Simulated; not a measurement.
{"formula": "ZrTi5Ir6", "space_group": "Immm", "property": "plasma frequency and Fermi velocity", "method": {"name": "r²SCAN", "program": "The DFT code and BoltzTraP2 26.3.1", "known_error": "In our tests on 28 metals, its plasma frequencies missed the measured ones by 13% in the median and were mostly too high, most of all in the magnets Fe and FeSn, at 1.7 and 2.6 times the measured."}, "notes": ["BoltzTraP2 interpolated the bands from 1760 irreducible k-points. The sums over the Fermi surface are at 300 K, without spin–orbit coupling. The plasma frequency is Drude's, unscreened. All electrons are taken to have one mean free path λ, which isn't calculated. Correlations that make electrons heavier are left out.", "These are the figures of the magnetic order that is given, and can change much with that order."], "caution": "The crystal's structure or ground state is in some doubt; see the notes after the results.", "values": {"plasma_frequency_eV": 3.5, "rms_fermi_velocity_1e5_m_per_s": 3.35, "resistivity_times_mean_free_path_1e-16_ohm_m2": 15.6, "lowest_plasma_frequency_eV": 3.31, "highest_plasma_frequency_eV": 3.67, "resistivity_times_mean_free_path_along_best_axis_1e-16_ohm_m2": 12.1, "resistivity_times_mean_free_path_along_worst_axis_1e-16_ohm_m2": 21.4}, "structure": {"cell": {"a": 4.227, "b": 7.01, "c": 12.382}, "sites": [["Zr", "2a", 0, 0, 0], ["Ti", "2d", 0.5, 0, 0.5], ["Ti", "4i", 0, 0, 0.3177], ["Ti", "4j", 0.5, 0, 0.1534], ["Ir", "4h", 0, 0.2153, 0.5], ["Ir", "8l", 0, 0.2726, 0.169]], "relaxed_in": "r²SCAN", "starting_structure": "a calculated one from the Alexandria database"}, "ground_state": {"method": "r²SCAN", "program": "dft", "energy_above_hull_meV_per_atom": 24, "magnetic_order": "antiferromagnetic"}, "notes_on_the_results": {"notes": ["The plasma frequency is 3.67 eV along b, 3.52 along a and 3.31 along c, with a root mean square of 3.50. On their own k-mesh, these sums have 0.64 states per eV and atom at the Fermi level.", "The resistivity times λ is 12.1 × 10⁻¹⁶ Ω m² along b, 16.0 along a and 21.4 along c, with a harmonic mean of 15.6.", "The remaining notes are on the crystal's structure and ground state.", "Only some starts reach its moments, and DFT often gives such a metal moments that the real one lacks, so this one's may not be real."]}, "run_times": {"this_property": ["r²SCAN single point with band energies, 21 runs (24 atoms, 240 k-points, spin-polarised): from 45 s (bands at 48 k-points) to 2.2 min (bands at 252 k-points) on 16 vCPUs (AMD EPYC), summing to 37 min.", "BoltzTraP2, band interpolation and Boltzmann transport, 5 runs (24 atoms): from 4 s (24 bands, 48 irreducible k-points) to 24 s (28 bands, 1,760 irreducible k-points) on 4 vCPUs (Intel Xeon), summing to 53 s.", "Together these used 9.9 vCPU-hours."]}}